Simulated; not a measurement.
{"formula": "TiMnCu4Zn2", "space_group": "P4/mmm", "property": "orbital make-up of the electronic states", "method": {"name": "r²SCAN, with Löwdin's projections of the states", "program": "our DFT code", "known_error": "In our tests on 61 crystals, our DFT code and VASP agreed within 0.05 eV on a centre and 1 point on a share nine times in ten, but another choice of orbitals often changes a share by 10 to 60% of itself, and typically moves a centre by 0.1 eV, or by 0.3 for an early metal's d and 0.7 for a metal's p."}, "notes": ["Our DFT code projects the states on free atoms' orbitals, made orthogonal by Löwdin's method, and our own script averages over energy, so counts and shares are approximate.", "A shell's centre is the mean energy of the middle 80% of its filled states, over all its element's atoms, and its marks are the means around their 10% and 90% points. Its count includes its share of the bonds, so a formally empty shell has one too.", "In our tests against measurement (in arXiv:1505.05245 and arXiv:2007.11150), r²SCAN put the d states of Zn and Cd 1.6 to 3.2 eV too high.", "Energies are from the Fermi level, and states are counted down to −12 eV, or −17 for Ti 3d and Zn 3d. A shell may have gaps between its marks, so its centre is a mean and needn't be a level. Weight in a distant band can pull a mark far out, and the centre too.", "Densities of states are of both spins, and are converged to about 5%, except beside narrow peaks and in dips. Those at the Fermi level are averaged over about 0.1 eV, so beside a steep edge they take in its tail.", "The rest of the states lies in shells that aren't named, such as most elements' outer s, or in no orbital, as between the atoms. Most metals' empty p shells aren't projected on, so their neighbours' counts and shares take in part of that weight.", "The remaining notes are on the crystal's structure and ground state.", "r²SCAN can give a metal moments that are too large, or that the real one lacks, and can choose the wrong order."], "structure": {"cell": {"a": 4.233, "c": 5.789}, "sites": [["Ti", "1a", 0, 0, 0], ["Mn", "1d", 0.5, 0.5, 0.5], ["Cu", "4i", 0, 0.5, 0.2499], ["Zn", "1b", 0, 0, 0.5], ["Zn", "1c", 0.5, 0.5, 0]], "relaxed_in": "r²SCAN", "starting_structure": "a calculated one from the Open Quantum Materials Database"}, "values": {"filled_shells": {"Ti 3d": {"electrons_per_atom": 3.2, "centre_eV": -1.9, "lower_mark_eV": -5.0, "upper_mark_eV": -0.2}, "Mn 3d": {"electrons_per_atom": 5.7, "centre_eV": -3.13, "lower_mark_eV": -4.8, "upper_mark_eV": -1.2}, "Cu 3d": {"electrons_per_atom": 9.7, "centre_eV": -3.42, "lower_mark_eV": -4.4, "upper_mark_eV": -2.5}, "Zn 3d": {"electrons_per_atom": 10.0, "centre_eV": -7.38, "lower_mark_eV": -7.6, "upper_mark_eV": -6.9}}, "states_at_the_fermi_level_per_eV_per_atom": 0.49, "mean_states_per_eV_per_atom_in_ranges_from_the_fermi_level": {"−1.5 to 0 eV": 0.49, "−0.3 to 0 eV": 0.52, "0 to 0.3 eV": 0.38, "0 to 1.5 eV": 0.52}, "shares_at_the_fermi_level_percent": {"Ti 3d": 46, "Cu 3d": 13, "Mn 3d": 12, "Zn 3d": 1, "the rest": 28}, "states_at_the_fermi_level_per_eV_per_atom_of_its_element": {"Ti 3d": 1.82, "Mn 3d": 0.48, "Cu 3d": 0.13, "Zn 3d": 0.011}}, "ground_state": {"method": "r²SCAN", "program": "our DFT code", "energy_above_hull_meV_per_atom": 38, "magnetic_order": "antiferromagnetic"}, "notes_on_the_results": {"notes": ["Within 1.5 eV of the Fermi level the density of states, per eV and atom and averaged over about 0.1 eV, is highest (1.16) at +1.45 eV. Within 1.5 eV of the Fermi level it is lowest (0.30) at +0.25 eV."]}, "run_times": {"this_property": ["Our DFT code, r²SCAN single point with density of states (16 atoms, 243 k-points, 1,536-point k-mesh for the density of states, spin-polarised): 28 s on 16 vCPUs (AMD EPYC)."]}}